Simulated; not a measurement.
{"formula": "GaAlN2", "space_group": "P-4m2", "property": "point defect", "of": {"defect": "Mg on Ga's site"}, "method": {"name": "DD-RSH-CAM supercell at one k-point, with the atoms held where r²SCAN left them after a search in PBEsol, and corrected for its size", "program": "VASP 6.6.1, with our DFT code for the band gap and the permittivities, and pydefect 0.10.1 for the correction", "known_error": "Four deep acceptors' levels were 0.4 to 1.2 eV deeper than measured."}, "notes": ["Charges from +1 to −1 were calculated, in a supercell of 72 atoms whose images lie 9.9 Å apart. There, at one mean-value k-point, away from Γ, VASP relaxed eight defect structures with PBEsol, and then, with r²SCAN, the best at each charge that the defect held. A relaxation stops, often at its first step in the second functional, once it is predicted to gain under 4 meV more in the first or 8 meV in the second, and that gain is counted. One that runs out of steps may have up to 50 meV left. The size correction (after Kumagai and Oba) uses a static permittivity of 8.8 to 8.9 by axis.", "Only the nearest neighbours are listed, so longer bonds may be left out.", "The remaining notes are on the crystal's structure and ground state.", "The gap in r²SCAN is typically 20 to 30% too narrow, by our tests."], "caution": "The crystal's structure or ground state is in some doubt; see the notes after the results.", "structure": {"cell": {"a": 3.139, "c": 4.423}, "sites": [["Ga", "1a", 0, 0, 0], ["Al", "1c", 0.5, 0.5, 0.5], ["N", "2g", 0, 0.5, 0.2609]], "relaxed_in": "r²SCAN", "starting_structure": "a calculated one from the Open Quantum Materials Database"}, "values": {"host_band_gap_eV": 4.8, "stable_charges": [0, -1], "further_charges_may_be_stable": true, "transition_levels": [{"charges": "0/-1", "above_valence_band_eV": 1.04, "below_conduction_band_eV": 3.76}]}, "ground_state": {"method": "r²SCAN", "program": "our DFT code", "energy_above_hull_meV_per_atom": 16, "magnetic_order": "none"}, "notes_on_the_results": {"notes": ["VASP then ran DD-RSH-CAM on three of the defect's structures and on the perfect cell, with the atoms held. Those are the states that were stable in r²SCAN or might become so, and the hybrid hasn't tested any other charge. The valence-band top is the perfect cell's highest level, moved by r²SCAN's step from its k-point to the true top, and the gap of 4.8 eV is DD-RSH-CAM's by our DFT code. DD-RSH-CAM's share of exact exchange falls from 100% at short range to 21% at long range, which is the inverse of the crystal's electronic permittivity, and is half way between at 0.3 Å.", "As the Fermi level rises through the gap, the defect's charge goes from 0 to −1. (0/−1) lies 1.04 eV above the valence-band top and 3.76 eV below the conduction-band bottom. No positive state was found to be stable in the gap (but no starting structure put a second hole into the first one's distortion).", "Counting from the valence-band top, the study from r²SCAN's energies, in HSE06's gap of 4.2 eV, has (0/−1) at 0.81 eV. That puts (0/−1) 3.36 eV below HSE06's conduction-band bottom. That study's energy at a charge of 0 isn't plain r²SCAN's, whose self-interaction tends to spread a carrier. The trapped hole's energy is taken from its orbital, as calculated in the same structure without that carrier.", "At a charge of −1, it has 4 N at 2.03 Å, where Ga had 4 N at 1.95 Å. At a charge of 0, with one unpaired electron and 62% of the atoms' spin on one N, it has 4 N at 2.00 to 2.16 Å, where Ga had 4 N at 1.95 Å.", "With self-interaction taken out, the study in r²SCAN traps a hole 0.81 eV from the valence-band top, at a charge of 0. Methods can differ by half an eV or more on such a carrier, even on one structure.", "The remaining notes are on the crystal's structure and ground state.", "Another structure of this formula, one from the Materials Project in space group P3m1, lies 8 meV per atom below the crystal."]}, "run_times": {"this_property": ["Our DFT code, r²SCAN DFPT permittivity and Born charges with their ground state (4 atoms, 192 k-points, further k-points of its own for the field's response): 10 s on 4 vCPUs (AMD EPYC).", "Our DFT code, RPA@r²SCAN dielectric matrix at one q-point with its ground state (4 atoms, 8 k-points, 391 empty bands, 150 eV screening cutoff): 2 s on 4 vCPUs (AMD EPYC).", "Our DFT code, DD-RSH-CAM single point (4 atoms, 108 k-points): 18 s on 16 vCPUs (Intel Xeon).", "Our DFT code, DD-RSH-CAM's screened stand-in single point with band energies (4 atoms, 108 k-points, bands at 1 k-point): 8 s on 16 vCPUs (AMD EPYC).", "Our DFT code, r²SCAN single point (4 atoms, 192 k-points): 4 s on 4 vCPUs (Intel Xeon).", "Our DFT code, HSE06 single point with band energies (4 atoms, 108 k-points, bands at 1 k-point): 6 s on 16 vCPUs (Intel Xeon).", "Our DFT code, r²SCAN single point with band energies (4 atoms, 567 k-points, bands at 4 k-points): 5 s on 4 vCPUs (Intel Xeon).", "Our DFT code, r²SCAN DFPT Γ-point phonons, permittivity and Born charges with their ground state (4 atoms, 192 k-points, further k-points of its own for the field's response): 11 s on 4 vCPUs (AMD EPYC).", "pydefect, finite-size charge corrections, 11 runs: 2 s each on 4 vCPUs (AMD EPYC), summing to 22 s.", "Its runs, timed or not, include those on the perfect crystal, and the semilocal search for the defect's structures."]}}